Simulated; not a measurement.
{"formula": "LiBi2TaS6", "space_group": "R3", "property": "effective masses", "method": {"name": "r²SCAN without spin–orbit coupling or phonons, as the bare bands' conductivity masses, averaged over each edge's carriers at 300 K", "program": "The DFT code and BoltzTraP2 26.3.1", "known_error": "Without spin–orbit coupling, masses in compounds of Tl, Pb, Bi, Po or At can be far off, and in our tests on two lead chalcogenides were about four times the measured ones or more."}, "notes": ["A carrier's mass is the harmonic mean over directions.", "The distance to the next band is the least at one k-point, among the states within 0.1 eV of the edge.", "Spin–orbit coupling on its heavy atoms can change the masses markedly.", "Coordinates of k are in the reciprocal axes of the conventional cell.", "The remaining notes are on the crystal's structure and ground state.", "Without spin–orbit coupling, the gap in r²SCAN of a compound of Pb, Bi or Po can be far wider than the real one, as it is in PbTe and Bi₂Te₃.", "With spin–orbit coupling a gap in r²SCAN is usually too narrow, so it needn't be nearer the real one than the gap without."], "values": {"electron_mass_mₑ": 1.0, "electron_masses_by_direction_mₑ": {"in the ab plane": 1.6, "along c": 0.61}, "electron_density_of_states_mass_mₑ": 2.5, "effective_density_of_conduction_states_at_300_K_per_cm3": 1e+20, "conduction_bottom_at": "zone-boundary point k = (0.5, 0, 0.5)", "distance_to_the_next_conduction_band_eV": 0.18, "hole_mass_mₑ": 0.85, "hole_masses_by_direction_mₑ": {"in the ab plane": 0.78, "along c": 1.0}, "hole_density_of_states_mass_mₑ": 2.9, "effective_density_of_valence_states_at_300_K_per_cm3": 1.2e+20, "valence_top_at": "near k = (0.33, −0.25, 0.25)", "distance_to_the_next_valence_band_eV": 0.33}, "structure": {"cell": {"a": 6.785, "c": 17.608}, "sites": [["Li", "3a", 0, 0, 0], ["Bi", "3a", 0, 0, 0.2165], ["Bi", "3a", 0, 0, 0.7127], ["Ta", "3a", 0, 0, 0.5104], ["S", "9b", 0.0309, 0.6333, 0.2738], ["S", "9b", 0.0687, 0.3388, 0.1106]], "relaxed_in": "r²SCAN", "starting_structure": "a calculated one from the Alexandria database"}, "ground_state": {"method": "r²SCAN", "program": "dft", "energy_above_hull_meV_per_atom": 29, "magnetic_order": "none"}, "run_times": {"this_property": ["r²SCAN single point with band energies, 2 runs (10 atoms, 50 k-points): 8 s (bands at 1 k-point) and 24 s (bands at 40 k-points) on 4 vCPUs (Intel Xeon).", "r²SCAN single point with band energies, 5 runs (10 atoms, 50 k-points): from 7 s (bands at 276 k-points) to 26 s (bands at 320 k-points) on 16 vCPUs, summing to 85 s.", "BoltzTraP2, band interpolation and Boltzmann transport (10 atoms, 4 bands, 660 irreducible k-points): 28 s on 4 vCPUs (AMD EPYC).", "Together these used 27 vCPU-minutes."]}}